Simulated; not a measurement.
{"material": "amorphous Hf₇₄Sr₂₆ oxide", "family": "amorphous high-κ oxides", "design": {"base": "Hf", "second": "Sr", "second_percent": 26, "third": null, "third_percent": 0, "fourth": null, "fourth_percent": 0, "nitrogen": 0}, "nominal_atomic_percent": {"Hf": 27.01, "O": 63.5, "Sr": 9.49}, "method": "One cell of this glass, which learned potentials quenched from the melt and DFT then relaxed. One cell's values scatter about the glass's. Springs kept the hot anions from pairing. So fast a quench leaves more disorder than a real glass has, and the composition may really crystallise or unmix. VASP then calculated the cells in r²SCAN+rVV10 at one k-point, without spin. A cell counts as relaxed if no force is over 0.15 eV/Å. A learned potential proposes how the ions follow a strain or a field, and directions in which it slides are pinned. That can leave one cell's modulus a fifth too high. The moduli are Voigt's averages, an upper bound. Neighbours are counted within 1.32 times the cation's usual distance to its three nearest anions, and their means are over the cations. The mean bond length averages each kind of bond's median. The formation energy is from the elements' crystals and molecules, whose runs had their own cutoff and k-meshes, with no correction. The electrons' responses are plain r²SCAN's. The spectrum is of independent electrons on a finer mesh, with the empty bands raised by HSE06's shift. Tauc's line is fitted where α is 30,000 to 200,000 per cm, and no gap is given where it ends well below the cells' lowest transitions. The index is at 633 nm, from ε∞ in a finite field, with that spectrum's dispersion.", "check_against_measurements": {"summary": "Against measurements on dense films and bulk glasses of oxides and oxynitrides, this method's mean error, and its root-mean-square error in a change, were: density 1% low and 5% (45 cases); Young's modulus 18% low and 21% (29 cases); index 1% high and 3% (34 cases); dielectric constant κ 3% low and 37% (76 cases); Tauc gap 13% low and 23% (31 cases, and 1 with no value). Over amorphous materials of all sorts, they were 1% high and 2% for 50 bond lengths, and 1% high and 13% for 53 coordination numbers. No formation energy or thermal conductivity was compared.", "properties": {"density": {"bar": "met", "least_change_taken_as_resolved": "12%"}, "Young's modulus": {"bar": "missed, with an error in a change of 21% (23% among films), against a bar of 11% and 64% for predicting no change", "least_change_taken_as_resolved": "26%"}, "refractive index": {"bar": "missed, with an error in a change of 4.1% among films, against a bar of 3.5% and 19% for predicting no change", "least_change_taken_as_resolved": "7%"}, "dielectric constant κ": {"bar": "missed, with an error in a change of 37% (45% among films), against a bar of 15% and 90% for predicting no change", "least_change_taken_as_resolved": "57%"}, "Tauc gap": {"bar": "missed, with an error in a change of 23%, against a bar of 9% and 39% for predicting no change", "least_change_taken_as_resolved": "26%"}, "mean bond length": {"bar": "missed, with an error in a change of 2.7% among films, against a bar of 2% and 22% for predicting no change", "least_change_taken_as_resolved": "4%"}, "mean coordination number": {"bar": "missed, with an error in a change of 13% (15% among films), against a bar of 10% and 69% for predicting no change", "least_change_taken_as_resolved": "17%"}}}, "atoms_in_the_cell": {"Hf": 27, "O": 64, "Sr": 10}, "density_g_per_cm3": 8.203, "youngs_modulus_gpa": 114.487, "mean_coordination": 6.432, "mean_bond_length_angstrom": 2.251, "formation_energy_ev_per_atom": -3.651, "static_dielectric_constant": 17.792, "refractive_index": 2.009, "tauc_gap_ev": 5.479, "bulk_modulus_gpa": 110.283, "shear_modulus_gpa": 43.138, "electronic_dielectric_constant": 3.922, "hse06_gap_between_levels_at_gamma_ev": 5.112, "failures": [], "structure_from_the_learned_potential": {"cubic_cell_side_angstrom": 11.113, "positions_angstrom": {"Hf": [[2.259, 9.446, 9.43], [7.22, 10.821, 8.271], [0.539, 10.339, 4.491], [6.386, 5.104, 3.847], [2.886, 8.064, 6.043], [1.801, 5.306, 8.42], [5.349, 10.098, 3.732], [6.069, 2.35, 2.096], [2.499, 5.152, 3.321], [1.544, 1.608, 9.523], [6.441, 1.78, 5.624], [0.458, 3.172, 0.882], [9.944, 9.546, 9.749], [1.6, 2.432, 5.881], [6.159, 7.986, 6.446], [8.068, 4.902, 6.849], [9.944, 1.35, 7.072], [2.22, 8.731, 2.242], [9.768, 4.121, 9.371], [9.45, 2.048, 3.334], [8.817, 1.359, 10.89], [4.055, 0.172, 7.148], [7.455, 7.489, 10.002], [8.668, 10.229, 4.963], [10.19, 5.261, 3.889], [0.464, 10.883, 0.968], [4.524, 6.752, 9.061]], "O": [[9.503, 5.715, 5.775], [7.038, 0.558, 10.11], [8.187, 9.086, 8.871], [6.698, 8.6, 0.285], [9.285, 0.324, 8.848], [7.993, 2.07, 1.621], [7.087, 6.558, 2.803], [4.742, 8.667, 5.096], [2.381, 9.694, 0.354], [0.708, 1.647, 7.685], [7.234, 9.657, 3.605], [5.639, 9.778, 7.504], [10.417, 1.532, 1.438], [5.158, 0.574, 2.486], [1.881, 8.719, 4.351], [2.608, 6.484, 9.917], [9.337, 7.73, 10.715], [4.219, 9.19, 2.342], [8.308, 4.067, 3.762], [7.946, 8.831, 6.21], [2.576, 6.784, 1.928], [7.791, 1.221, 4.241], [10.457, 10.676, 6.213], [0.28, 8.866, 1.51], [8.283, 5.493, 8.742], [8.009, 0.551, 6.564], [2.539, 3.373, 4.362], [6.675, 6.016, 5.747], [3.394, 2.01, 6.837], [4.077, 8.665, 9.638], [1.539, 10.772, 2.693], [5.651, 2.959, 4.145], [1.9, 0.558, 5.126], [10.093, 8.865, 4.488], [10.756, 3.593, 2.789], [4.291, 6.953, 6.984], [5.834, 6.119, 10.534], [5.843, 4.359, 1.935], [6.39, 7.293, 8.295], [11.019, 5.568, 8.807], [3.123, 0.289, 9.121], [10.563, 2.237, 5.25], [0.959, 5.816, 4.262], [10.04, 0.096, 3.532], [9.553, 10.516, 0.356], [1.714, 1.472, 0.519], [9.868, 6.316, 2.357], [10.406, 4.62, 0.163], [5.032, 2.28, 0.405], [0.611, 10.865, 9.974], [8.156, 3.208, 10.32], [10.607, 2.274, 10.116], [5.78, 1.167, 7.698], [4.11, 4.76, 8.666], [2.705, 9.625, 7.233], [2.146, 3.96, 1.713], [9.254, 3.26, 7.557], [1.822, 4.165, 6.846], [4.337, 5.642, 4.002], [0.432, 8.519, 9.103], [1.653, 6.925, 7.042], [5.031, 0.321, 5.265], [1.758, 3.59, 9.904], [6.624, 3.487, 6.7]], "Sr": [[6.005, 2.966, 9.255], [4.971, 10.549, 0.125], [2.927, 1.579, 2.84], [8.211, 4.876, 1.215], [8.868, 8.481, 2.076], [0.419, 6.765, 0.138], [5.179, 7.119, 1.549], [10.432, 7.684, 6.766], [3.806, 4.36, 0.057], [4.242, 4.4, 6.252]]}}, "structure_relaxed_by_dft": {"cubic_cell_side_angstrom": 11.08, "positions_angstrom": {"Hf": [[2.251, 9.425, 9.403], [7.175, 10.74, 8.134], [0.559, 10.315, 4.544], [6.365, 5.092, 3.843], [2.859, 7.991, 6.007], [1.801, 5.263, 8.417], [5.353, 10.054, 3.697], [6.084, 2.346, 2.095], [2.484, 5.138, 3.315], [1.54, 1.583, 9.505], [6.405, 1.779, 5.604], [0.463, 3.174, 0.87], [9.909, 9.519, 9.745], [1.637, 2.392, 5.866], [6.104, 7.979, 6.416], [8.034, 4.911, 6.845], [9.933, 1.36, 7.077], [2.209, 8.723, 2.254], [9.735, 4.113, 9.342], [9.439, 2.029, 3.29], [8.762, 1.347, 10.797], [3.93, 0.148, 6.996], [7.44, 7.465, 9.969], [8.654, 10.239, 4.946], [10.156, 5.251, 3.884], [0.461, 10.861, 0.998], [4.519, 6.729, 9.042]], "O": [[9.472, 5.713, 5.771], [7.003, 0.543, 9.995], [8.155, 9.06, 8.877], [6.677, 8.58, 0.299], [9.259, 0.313, 8.8], [7.992, 2.076, 1.578], [7.066, 6.547, 2.791], [4.691, 8.647, 5.062], [2.359, 9.711, 0.38], [0.735, 1.636, 7.666], [7.236, 9.594, 3.613], [5.514, 9.736, 7.474], [10.402, 1.539, 1.434], [5.202, 0.558, 2.456], [1.843, 8.678, 4.339], [2.601, 6.453, 9.907], [9.312, 7.699, 10.705], [4.199, 9.165, 2.326], [8.283, 4.059, 3.753], [7.846, 8.982, 6.302], [2.553, 6.772, 1.94], [7.759, 1.225, 4.181], [10.43, 10.65, 6.226], [0.276, 8.857, 1.514], [8.276, 5.522, 8.726], [8.006, 0.624, 6.505], [2.541, 3.331, 4.326], [6.667, 6.038, 5.716], [3.454, 2.069, 6.823], [4.056, 8.619, 9.662], [1.547, 10.785, 2.751], [5.621, 2.968, 4.112], [2.063, 0.411, 5.341], [10.075, 8.843, 4.532], [10.737, 3.593, 2.79], [4.288, 6.93, 6.964], [5.829, 6.089, 10.506], [5.82, 4.358, 1.919], [6.369, 7.282, 8.262], [10.986, 5.566, 8.799], [3.103, 0.286, 9.043], [10.604, 2.162, 5.213], [0.962, 5.797, 4.288], [10.034, 0.08, 3.519], [9.505, 10.509, 0.366], [1.715, 1.468, 0.525], [9.856, 6.3, 2.341], [10.349, 4.603, 0.167], [4.997, 2.253, 0.426], [0.597, 10.836, 9.96], [8.094, 3.198, 10.234], [10.56, 2.266, 10.06], [5.746, 1.119, 7.575], [4.073, 4.74, 8.644], [2.65, 9.513, 7.238], [2.15, 3.959, 1.7], [9.237, 3.279, 7.5], [1.79, 4.106, 6.841], [4.313, 5.645, 4.002], [0.431, 8.487, 9.092], [1.654, 6.846, 7.024], [5.019, 0.318, 5.185], [1.734, 3.575, 9.912], [6.59, 3.498, 6.67]], "Sr": [[5.924, 2.869, 9.176], [4.976, 10.518, 0.092], [2.99, 1.598, 2.74], [8.156, 4.902, 1.173], [8.849, 8.464, 2.073], [0.421, 6.737, 0.151], [5.154, 7.107, 1.54], [10.424, 7.629, 6.824], [3.827, 4.355, 0.072], [4.218, 4.394, 6.233]]}}, "run_times": ["melt and quench on the learned potential PET-MAD-S 1.6 (with VASP's single points, to correct its pressure), 6 runs (99 to 101 atoms): 4,610 to 14,285 s each on 4 vCPUs (AMD EPYC, Intel Xeon).", "r²SCAN+rVV10 relaxation in VASP, 6 runs (99 to 101 atoms): 365 to 992 s each on 16 vCPUs (AMD EPYC, Intel Xeon).", "r²SCAN response to a field in VASP, 4 runs (99 to 101 atoms): 982 to 2,547 s each on 16 vCPUs (AMD EPYC, Intel Xeon).", "r²SCAN+rVV10 force constants in VASP, 4 runs (99 to 101 atoms): 506 to 1,277 s each on 16 vCPUs (AMD EPYC, Intel Xeon).", "r²SCAN+rVV10 elastic constants in VASP, 6 runs (99 to 101 atoms): 812 to 1,486 s each on 16 vCPUs (AMD EPYC, Intel Xeon).", "HSE06 levels in VASP, 4 runs (99 to 101 atoms): 282 to 430 s each on 16 vCPUs (AMD EPYC, Intel Xeon).", "r²SCAN optical spectrum in VASP, 4 runs (99 to 101 atoms): 776 to 1,278 s each on 16 vCPUs (AMD EPYC, Intel Xeon)."]}